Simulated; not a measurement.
{"formula": "Cr3C2", "space_group": "Pnma", "property": "the elastic constants, and the bulk, shear and Young's moduli", "method": {"name": "small strains, starting from the crystal as relaxed in r²SCAN", "program": "VASP 6.6.1", "run_in": "r²SCAN", "as_run": ["VASP strained the relaxed crystal, in r²SCAN."], "in_general": "The cell is strained slightly along each independent direction, its atoms are relaxed, and the elastic constants are read from the stresses, in the ground state's own method and magnetic order. The moduli are Hill's means for a dense polycrystal at 0 K. They say how a perfect crystal gives at first, and nothing of when it yields or breaks. Our DFT code, VASP or ABINIT gives the forces and stresses, and our own scripts fit the constants to them. Outside our DFT code they also relax the atoms, and they correct VASP's stress for its cutoff."}, "notes": ["VASP strained the relaxed crystal, in r²SCAN."], "values": {"bulk_modulus_in_GPa": null, "shear_modulus_in_GPa": null, "Young's_modulus_in_GPa": null}, "structure": {"cell": {"a": 5.549, "b": 2.796, "c": 11.501}, "sites": [["Cr", "4c", 0.0232, 0.25, 0.097], ["Cr", "4c", 0.1814, 0.25, 0.7269], ["Cr", "4c", 0.3676, 0.25, 0.9302], ["C", "4c", 0.0972, 0.25, 0.2938], ["C", "4c", 0.234, 0.25, 0.546]], "relaxed_in": "r²SCAN", "starting_structure": "a measured one from the Crystallography Open Database"}, "notes_on_the_results": {"notes": ["Stiffness: no result. A strained cell's calculation didn't finish."]}, "run_times": {"this_calculation": ["The learned potential PET-OMat, finite-difference Hessian to precondition DFT's relaxation, 3 runs (20 atoms): 15 to 19 s each on 4 vCPUs (AMD EPYC), summing to 51 s.", "VASP, r²SCAN relaxation in a fixed cell for the elastic constants (20 atoms, 1,155 k-points, spin-polarised, 5 steps): 4.5 h on 32 vCPUs (Intel Xeon).", "VASP, r²SCAN relaxation in a fixed cell for the elastic constants, unfinished (20 atoms, 1,155 k-points, spin-polarised): 5.0 h on 32 vCPUs (Intel Xeon).", "Together these used 306 vCPU-hours."]}}